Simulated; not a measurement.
{"formula": "SrCaCe2As4", "space_group": "P2/m", "property": "Bader charges", "method": {"name": "r²SCAN+rVV10, with Bader's analysis of the density", "program": "our DFT code", "known_error": "In our tests on over 100 crystals, our DFT code's and VASP's mean charges of an element differed by 0.01 e in the median, and by about 0.3 e at most, in perchlorates, where our DFT code's match a calculation with all the electrons."}, "notes": ["A Bader charge is not an oxidation state: in a salt it's usually smaller, and in an alloy it also counts how the atoms share the space.", "Our own script averages the atoms' charges, and gives any maximum of the density on a bond between two like atoms of a non-metal or metalloid to those atoms.", "The remaining notes are on the crystal's structure and ground state.", "r²SCAN leaves the 4f electron of trivalent Ce at the Fermi level, which can make an insulator a metal. A partly filled 4f shell has several states in r²SCAN, and a calculation can end in one that is up to 0.1 eV per atom above the lowest."], "caution": "The crystal's structure or ground state is in some doubt; see the notes after the results.", "structure": {"cell": {"a": 7.357, "b": 4.269, "c": 7.393, "beta": 109.58}, "sites": [["Sr", "1a", 0, 0, 0], ["Ca", "1f", 0, 0.5, 0.5], ["Ce", "1e", 0.5, 0.5, 0], ["Ce", "1g", 0.5, 0, 0.5], ["As", "2m", 0.2709, 0, 0.7534], ["As", "2n", 0.275, 0.5, 0.2618]], "relaxed_in": "r²SCAN+rVV10", "starting_structure": "a calculated one from the Alexandria database"}, "values": {"mean_charges_e": {"Sr": 1.41, "Ca": 1.45, "Ce": 1.66, "As": -1.55}, "mean_basin_volumes_Å3": {"Sr": 19.2, "Ca": 14.9, "Ce": 20.6, "As": 35.9}}, "ground_state": {"method": "r²SCAN+rVV10", "program": "our DFT code", "energy_above_hull_meV_per_atom": 9, "magnetic_order": "none"}, "notes_on_the_results": {"notes": ["The remaining notes are on the crystal's structure and ground state.", "At its size, the gap in r²SCAN+rVV10 is typically 20 to 40% too narrow, by our tests, and can be under half the real one.", "Its Ce comes out tetravalent, with no moment, which is doubtful in a compound without N, O, F or Cl: in our tests Ce was trivalent in all 30 such compounds that had a gap and a measured structure, though most of their formulas ask for that. So the real crystal, if it exists, may have moments on Ce, and then a narrower gap or none, whatever the method's usual error."]}, "run_times": {"this_property": ["Our DFT code, r²SCAN+rVV10 single point with Bader charges (8 atoms, 168 k-points): 35 s on 4 vCPUs (AMD EPYC)."]}}